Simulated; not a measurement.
{"formula": "Bi2S3", "space_group": "Pnma", "property": "the electronic and static permittivities, Born charges and optical vibrations at Γ", "method": {"name": "the dielectric response, starting from the crystal as relaxed in revPBE+D3", "program": "our DFT code", "run_in": "revPBE+D3", "as_run": ["Our DFT code calculated the response to a field and the vibrations at Γ by perturbation theory in revPBE+D3, for the relaxed crystal. The k-mesh may be coarse for the vibrations. It wasn't refined further, since a small error in their forces would change the static permittivity by under 4%."], "by_quantity": ["birefringence: revPBE+D3, of the electrons alone, at long wavelengths; in size", "refractive index: revPBE+D3, of the electrons alone, at long wavelengths"], "in_general": "Perturbation theory gives the electronic permittivity and, except in most magnets, the Born charges. Where it can't take the ground state's functional, another stands in. Harmonic vibrations give the ions' part. Against measurements, r²SCAN's electronic permittivity was typically 5% off (HSE06's 2%), at worst 31% high or 66% low, and the top frequency 3%. Across 120 crystals, r²SCAN's static permittivity was typically 4% off below 20, and 21% above. Our DFT code gives the electrons' response and force constants. A repeat uses VASP. Our own scripts take slopes where runs give only forces or Berry phases, impose symmetry and sum rules, find the modes, and apply Gonze and Lee's formulas."}, "notes": ["Our DFT code calculated the response to a field and the vibrations at Γ by perturbation theory in revPBE+D3, for the relaxed crystal. The k-mesh may be coarse for the vibrations. It wasn't refined further, since a small error in their forces would change the static permittivity by under 4%."], "caution": "Some of these results are doubtful; see the notes after them.", "structure": {"cell": {"a": 10.999, "b": 3.957, "c": 10.863}, "sites": [["Bi", "4c", 0.0003, 0.25, 0.1755], ["Bi", "4c", 0.3299, 0.25, 0.9689], ["S", "4c", 0.0511, 0.25, 0.6292], ["S", "4c", 0.2199, 0.25, 0.3019], ["S", "4c", 0.3773, 0.25, 0.5587]], "relaxed_in": "revPBE+D3", "starting_structure": "a measured one from the Crystallography Open Database"}, "values": {"electronic_permittivity": 15.4, "static_permittivity": 65.9, "refractive_index": 3.924, "birefringence": 0.306, "lowest_optical_vibration_at_Γ_in_cm⁻¹": 29, "highest_vibration_at_Γ_without_the_longitudinal_shift_in_cm⁻¹": 298, "highest_vibration_at_Γ_with_the_longitudinal_shift_in_cm⁻¹": 298}, "notes_on_the_results": {"notes": ["Electronic permittivity ε∞, with the ions held: 13.92 along a, 15.98 along b and 16.30 along c, with a mean of 15.40. Well below the gap and above the vibrations, the mean gives a refractive index of 3.924, and the birefringence is 0.306. In revPBE+D3, whose gaps are usually too narrow, the least direct gap is only 1.23 eV, and spin–orbit coupling is left out, so the index and the figures that follow from it may be far off.", "Born charges in e, as means over directions: Bi1 +5.89 (principal values +4.68, +5.43 and +7.56), Bi2 +5.29 (principal values +4.37, +4.67 and +6.84), S1 −3.81 (principal values −4.66, −4.24 and −2.54), S2 −3.48 (principal values −4.20, −3.50 and −2.72), S3 −3.89 (principal values −4.60, −4.52 and −2.55).", "Static permittivity, with the ions free and the cell held: 34.9 along a, 78.8 along b and 84.0 along c, with a mean of 65.9. Of the 50.5 that the ions add to the mean, 17.4 comes from the vibration at 121 cm⁻¹ (kinetic energy 81% S and 19% Bi), 11.4 from that at 125 cm⁻¹ (78% S and 22% Bi) and 6.03 from that at 73 cm⁻¹ (82% Bi and 18% S). The lowest vibration that adds 0.1 or more is at 32 cm⁻¹ (92% Bi), and adds 1.55. The polar vibrations' mean frequency, weighted by what each adds and taken over inverse squares, is 87 cm⁻¹.", "Optical vibrations at Γ, without the longitudinal shift, run from 29 to 298 cm⁻¹, and number 57. The lowest one's kinetic energy is 87% Bi and 13% S, and the highest one's 95% S. With the field that a long polar wave brings, the highest frequency in any direction is 298 cm⁻¹."], "on_the_method": {"caveats": ["In revPBE+D3, whose gaps are usually too narrow, the least direct gap is only 1.23 eV, and spin–orbit coupling is left out, so the index and the figures that follow from it may be far off."]}}, "run_times": {"this_calculation": ["Our DFT code, revPBE+D3 DFPT Γ-point phonons, permittivity and Born charges with their ground state (20 atoms, 48 k-points, 256-point k-mesh for the field's response in a reduced basis): 10 min on 16 vCPUs (Intel Xeon).", "Our DFT code, revPBE+D3 DFPT permittivity and Born charges with their ground state (20 atoms, 216 k-points, 864-point k-mesh for the field's response in a reduced basis): 7.3 min on 32 vCPUs (Intel Xeon).", "Together these used 6.6 vCPU-hours."]}}